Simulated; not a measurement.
{"formula": "Ca2Au2Zn3", "space_group": "C2/m", "property": "Mössbauer parameters", "of": {"nucleus": "197Au"}, "method": {"name": "r²SCAN", "program": "dft", "known_error": "Those of linear gold(I) were 11 to 38% too small, and those of square-planar gold(III) up to 1.9 mm/s off, most of all where the measured one is near zero."}, "notes": ["Spin–orbit coupling is left out, which can move the gradients at and beside Au. In our tests it moved some heavy elements' by next to nothing, and Bi's in Bi₂Se₃ by over half.", "The line was fitted to shifts from −1.47 to +2.45 mm/s, so one outside that range may be further off."], "structure": {"cell": {"a": 10.24, "b": 4.377, "c": 6.851, "beta": 113.07}, "sites": [["Ca", "4i", 0.3514, 0, 0.233], ["Au", "4i", 0.3597, 0, 0.7801], ["Zn", "2a", 0, 0, 0], ["Zn", "4i", 0.113, 0, 0.4299]], "relaxed_in": "r²SCAN", "starting_structure": "a calculated one from the Alexandria database"}, "values": {"sites": {"Au": {"isomer_shift_mm_per_s": null, "quadrupole_splitting_mm_per_s": 1.97, "Vzz_1e21_V_per_m2": 18.5, "asymmetry": 0.22, "Vzz_axis": "towards a neighbouring Ca"}}}, "ground_state": {"method": "r²SCAN", "program": "dft", "energy_above_hull_meV_per_atom": 47, "magnetic_order": "none"}, "notes_on_the_results": {"notes": ["The parameters are for atoms at rest. Velocities are for the γ ray of 77.3 keV. The splitting has the sign of eQVzz, for the ground level's tabulated quadrupole moment Q of +547 mb (Stone, IAEA, INDC(NDS)-0833, 2021).", "At Au the isomer shift comes out as +5.11 mm/s.", "By Löwdin's projections in the DFT code, Au's d orbitals hold 9.72 electrons, and dxy + dx²−y² − (dxz + dyz)/2 − dz² is 0.00, with z along the axis of Vzz. These counts move charge from anions to cations, so they compare only between sites with like neighbours, and to about 0.03 electron. A positive imbalance makes Vzz more positive, but uneven p orbitals, which aren't counted, often outweigh it.", "The isomer shift is against a source in Pt, from the density at the nucleus by a straight line that is fitted to the measured shifts of 12 sites. It misses those by nearly a fifth of their range, so the shift isn't given as a value."]}, "run_times": {"this_property": ["r²SCAN single point with electric field gradients (7 atoms, 2,800 k-points): 24 s on 16 vCPUs (Intel Xeon).", "r²SCAN single point with electric field gradients on a coarser k-mesh as a check (7 atoms, 1,470 k-points): 2.3 min on 4 vCPUs (Intel Xeon).", "r²SCAN single point (7 atoms, 672 k-points): 11 s on 16 vCPUs (AMD EPYC).", "Together these used 18 vCPU-minutes."]}}